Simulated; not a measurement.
{"fragment": "PF2", "formula": "PF2", "face": "Ir(111)", "about": "Part of a network of reactions for the thermal atomic layer deposition of Ir on itself. The slab was cut from the crystal at rev-vdW-DF2's lattice (a = 3.859 Å), and is 11.1 Å thick, with its lowest 67% of atoms held. In rev-vdW-DF2's tests of this slab with Cl, CO and an adatom, a finer k-mesh than the energies' moved an energy of adsorption by up to 0.02 eV (1.0%), a wider cell (where the site was the same) by 0.05 eV (2.3%), and more held layers by 0.06 eV (2.9%), where the percentages are of those energies' mean size.", "method": "Plane-wave PAW DFT. rev-vdW-DF2 made the structures and vibrations, from starts that learned potentials proposed, and r²SCAN+rVV10, optB88-vdW and RPBE are single points on those structures. optB88-vdW is close kin to rev-vdW-DF2, so their agreement shows little, and RPBE has no dispersion, so it binds large fragments too weakly. A star marks what is adsorbed. Each fragment is alone in its cell on a clean face, where a film that grows is crowded and rough. Energies are electronic, with no zero-point energy unless they say so. The slab is Ir96, with its lowest 64 atoms held, in a cell of 1.03 nm² by 27.5 Å, with a dipole correction. Its k-mesh is 2×2 shifted for structures and 3×3 shifted for energies, which are extrapolated from a Gaussian smearing of 0.2 eV. Each energy had a search for lower electronic states. rev-vdW-DF2's also tested for a magnet, and the other methods have spin only where it found one. Free molecules and solids were relaxed in rev-vdW-DF2 too, in cells and meshes of their own, and each method has one cutoff for them and the slab. Atoms count as bonded within 1.22 times the sum of their covalent radii plus 0.1 Å, and hollows of different stacking aren't told apart. Wavenumbers are with the slab held still, so by the reduced mass the stretch of a bond to one of its atoms is too low, by up to about half where that atom is much the lighter.", "search": "The learned potential PET-MAD relaxed 112 starts, which were made by docking it at random sites. It then tried 64 changes to the lowest. Another learned potential relaxed 144 more starts. DFT relaxed 3 of the proposed structures.", "known_errors": ["Against 9 binding energies of H, O and small molecules on Ru, Rh and Ir, derived from measurements, the mean absolute error was 0.33 eV (29% of the mean size) in rev-vdW-DF2, 0.49 (43%) in r²SCAN+rVV10, 0.33 (29%) in optB88-vdW and 0.29 (25%) in RPBE. In rev-vdW-DF2, all of them were too strong. RPBE's error is mostly that of NH₃ and two alkanes, which it binds too weakly or not at all. In rev-vdW-DF2, 7 differences between them of over 0.2 eV (0.61 on average) were 25% off, and 100% had the right sign. So rev-vdW-DF2 missed our pass mark (0.2 eV and 25%, with differences under 50% off and 85% right in sign). Trends between faces are barely tested. No measured case had a halogen, a precursor or a large ligand, or was on Mo or a compound.", "A random 75 early fragments were searched again, about three times as hard and from another seed. In rev-vdW-DF2 that found a state over 0.1 eV lower (3% of a mean formation energy) in 6 of them, by at most 0.8 eV. The larger ones among them had had about 50 to 65 starts on PET-MAD, where later ones have 112."], "first_starts_that_became_something_else_on_PET-MAD": {"PF* + F*": 13, "2 F* + P*": 2}, "formation_energy_eV": {"reaction": "2 HF(g) + PH3(g) → PF2* + 2.5 H2(g)", "rev-vdW-DF2": -3.02, "r²SCAN+rVV10": -3.46, "optB88-vdW": -3.03, "RPBE": -2.17, "range": "1.29 eV, 44% of their mean size (0.44 eV without RPBE)", "signs": "agree"}, "in_rev-vdW-DF2": {"bonded": "P to 2 Ir", "bonds_to_the_slab_Å": {"P2–Ir(s)": [2.23, 2.23]}, "own_bonds_Å": {"F1–P2": 1.59, "P2–F3": 1.59}, "bader_charge_e": 0.14, "bader_charges_e": {"F1": -0.79, "P2": 1.72, "F3": -0.79}, "work_function_eV": {"clean": 5.75, "with_it": 5.8}, "d_band_centre_of_the_bonded_atoms_when_clean_eV": -2.13, "largest_move_of_a_slab_atom_Å": 0.15, "wavenumbers_cm-1": "64 126 132 183 247 352 426 785 822", "poses_and_their_eV_above_it_on_the_structures_mesh": [["P to 2 Ir", 0.0], ["P to 1 Ir", 1.27]], "structure_Å": "F1 0.00 0.00 2.92; P2 0.00 -1.18 1.85; F3 -0.01 -2.34 2.94; Ir(s) -1.43 -1.19 0.14; Ir(s) 1.42 -1.20 0.14"}, "run_times": ["a search for a fragment's poses with the learned potential PET-MAD (99 atoms): 584 s on 16 vCPUs (AMD EPYC).", "relaxations with a learned potential, and not DFT (99 atoms): 18 s on one shared H100.", "rev-vdW-DF2 relaxation of a slab, 4 runs (96 to 99 atoms): 58 to 200 s each on 16 vCPUs (AMD EPYC).", "rev-vdW-DF2 single point on a slab, with a search for lower electronic states, 3 runs (96 to 99 atoms): 30 to 756 s each on 16 vCPUs (AMD EPYC).", "r²SCAN+rVV10 single point on a slab, with a search for lower electronic states, 2 runs (96 to 99 atoms): 206 to 455 s each on 16 vCPUs (AMD EPYC).", "optB88-vdW single point on a slab, with a search for lower electronic states, 2 runs (96 to 99 atoms): 52 to 125 s each on 16 vCPUs (AMD EPYC).", "RPBE single point on a slab, with a search for lower electronic states, 2 runs (96 to 99 atoms): 39 to 75 s each on 16 vCPUs (AMD EPYC).", "rev-vdW-DF2 force constants of an adsorbate by finite differences in the DFT code (99 atoms): 555 s on 16 vCPUs (Intel Xeon)."]}